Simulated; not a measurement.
{"formula": "Sr2SnO4", "space_group": "P4_2/ncm", "property": "infrared spectrum", "method": {"name": "r²SCAN, from the harmonic vibrations at Γ and the Born charges", "program": "dft", "known_error": "In our tests of r²SCAN on 200 measured infrared and Raman lines of 41 crystals, half of the frequencies were within 1.6% and nine in ten within 7%, soft ones worst, but no intensity was compared with a measurement."}, "notes": ["By symmetry, the optical modes are 5A1g + 3B1g + 5B2g + 10Eg, seen in Raman spectra alone; 7A2u + 12Eu, seen in infrared spectra alone; and 3A1u + 3A2g + 8B1u + 3B2u, seen in neither.", "The lines are at their harmonic, transverse frequencies. Stability away from Γ wasn't calculated. Only some are described one by one, mostly the strongest. Intensities are areas, averaged over directions and for a mole of the formula as it's written. A relative one has the largest as 100, and is null where symmetry forbids the line. Brackets give the direction of the field that is absorbed. Only the main shares of the kinetic energy are given. A line with no motion named may still stretch bonds.", "The values leave out spin–orbit coupling.", "The remaining notes are on the crystal's structure and ground state.", "The gap in r²SCAN is typically 20 to 30% too narrow, by our tests."], "caution": "Some of these results are doubtful; see the notes after them.", "structure": {"origin_choice": 2, "cell": {"a": 5.772, "c": 12.501}, "sites": [["Sr", "8i", 0.0117, 0.0117, 0.1468], ["Sn", "4c", 0, 0, 0.5], ["O", "4a", 0.75, 0.25, 0], ["O", "4e", 0.25, 0.25, 0.4752], ["O", "8i", 0.0365, 0.0365, 0.6628]], "relaxed_in": "r²SCAN", "starting_structure": "a calculated one from the Materials Project"}, "values": {"infrared_active_lines": 19, "strongest_line_cm-1": 253, "its_intensity_km_per_mol": 714, "total_intensity_km_per_mol": 4664, "highest_polar_longitudinal_frequency_cm-1": 735, "lines": [{"frequency_cm-1": 56, "symmetry": "Eg", "relative_intensity": null, "raman_active": true, "kinetic_energy": "O 71%, Sr 29%"}, {"frequency_cm-1": 140, "symmetry": "Eu (⊥ c)", "relative_intensity": 47, "raman_active": false, "kinetic_energy": "Sr 54%, Sn 29%, O 17%"}, {"frequency_cm-1": 253, "symmetry": "Eu (⊥ c)", "relative_intensity": 100, "raman_active": false, "kinetic_energy": "O 82%, Sn 17%"}, {"frequency_cm-1": 264, "symmetry": "Eu (⊥ c)", "relative_intensity": 35, "raman_active": false, "kinetic_energy": "O 79%, Sn 20%"}, {"frequency_cm-1": 281, "symmetry": "Eu (⊥ c)", "relative_intensity": 85, "raman_active": false, "kinetic_energy": "O 79%, Sn 19%"}, {"frequency_cm-1": 344, "symmetry": "A2u (∥ c)", "relative_intensity": 64, "raman_active": false, "kinetic_energy": "O 59%, Sn 39%"}, {"frequency_cm-1": 550, "symmetry": "A2u (∥ c)", "relative_intensity": 93, "raman_active": false, "kinetic_energy": "O 94%", "motion": "stretches Sn–O"}, {"frequency_cm-1": 638, "symmetry": "Eu (⊥ c)", "relative_intensity": 62, "raman_active": false, "kinetic_energy": "O 95%", "motion": "stretches Sn–O"}, {"frequency_cm-1": 686, "symmetry": "Eu (⊥ c)", "relative_intensity": 70, "raman_active": false, "kinetic_energy": "O 95%", "motion": "stretches Sn–O"}, {"frequency_cm-1": 761, "symmetry": "Eg", "relative_intensity": null, "raman_active": true, "kinetic_energy": "O 100%", "motion": "stretches Sn–O"}], "all_absorbing_lines_cm-1": [67, 128, 129, 140, 147, 181, 212, 228, 231, 253, 264, 271, 281, 344, 360, 548, 550, 638, 686], "their_relative_intensities": [0, 0, 2, 47, 20, 32, 7, 16, 2, 100, 35, 4, 85, 64, 15, 0, 93, 62, 70]}, "ground_state": {"method": "r²SCAN", "program": "dft", "energy_above_hull_meV_per_atom": 0, "magnetic_order": "none"}, "notes_on_the_results": {"notes": ["The second strongest line, at 550 cm⁻¹, is 93% as strong as the strongest, so a small error could make them change places.", "The Born charges, as means over directions and each element's atoms, are 2.43 for Sr, 4.06 for Sn and −2.23 for O."]}, "run_times": {"this_property": ["r²SCAN DFPT Γ-point phonons, permittivity and Born charges with their ground state (28 atoms, 32 k-points, 128-point k-mesh for the field's response in a reduced basis): 9.7 min on 16 vCPUs (AMD EPYC)."]}}